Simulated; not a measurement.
{"formula": "LuVO4", "space_group": "I4_1/a", "property": "lattice thermal conductivity", "of": {"temperature_K": 300}, "method": {"name": "the phonons' Boltzmann equation with three-phonon, four-phonon and isotope scattering, and wave-like tunnelling between branches, on forces from r²SCAN", "program": "The DFT code, phono3py 4.13 and FourPhonon 1.3, with our own scripts for the force constants", "known_error": "In our test of r²SCAN near 300 K on 44 crystals that are bonded in three dimensions, it lay typically 13% above single crystals' measured values and 50% above polycrystals', and one in ten was off by a factor of 2."}, "notes": ["The crystal is taken as perfectly ordered, and any mixing of its elements on one kind of site, as in a solid solution, would usually lower the conductivity, and greatly if their masses differ widely.", "The conductivity is a mean over directions, for the perfect lattice as it is at 0 K, whether or not that survives to this temperature.", "The force constants were fitted to the forces in 118 randomly displaced supercells, with Born charges found by perturbation theory with r²SCAN.", "The strongest bonds set the cubic forces' share, which says little of a loosely held atom.", "The carriers' medians are weighted by the heat that each mode carries, and that of the free path needn't be the product of the other two. These medians follow whichever modes still carry the heat, so more scattering can raise them.", "Branches are counted from the lowest at each wavevector.", "The phonons' mesh has 810 wavevectors, and a listed mode's share of the heat is that of all its equivalent wavevectors together. The modes nearest Γ also stand for the longer waves that the mesh misses, so their shares, and those of the lowest frequencies, depend on the mesh.", "Tunnelling between branches is in the conductivity, and is left out of the shares of the heat and of the medians.", "The grains' walls are taken to scatter every phonon. The values by axis within one grain have the bulk crystal's tunnelling.", "Wavevectors q are in the reciprocal axes of the conventional cell.", "The remaining notes are on the crystal's structure and ground state.", "A real form can lie above another if it is made at high pressure or temperature. DFT can also misrank two forms, as r²SCAN puts rutile above anatase, and hcp Co above bcc.", "In our tests on thirteen oxides of pentavalent V, the gap in r²SCAN was from 13% narrower than the measured one to 30% wider, and more often wider."], "values": {"conductivity_W_per_m_K": 6.1, "conductivity_by_axis_W_per_m_K": {"a": 6.5, "b": 6.5, "c": 5.3}, "isotopically_pure_conductivity_W_per_m_K": 6.1, "conductivity_in_100_nm_grains_W_per_m_K": 4.3, "conductivity_by_axis_within_one_100_nm_grain_W_per_m_K": {"a": 4.5, "b": 4.5, "c": 3.8}, "frequency_below_which_heat_is_carried_in_100_nm_grains_cm-1": {"50%": 80, "90%": 307}, "percent_of_heat_by_the_lowest_three_branches_in_100_nm_grains": 63, "lattice_thermal_diffusivity_mm2_per_s": 2.3, "isochoric_heat_capacity_MJ_per_m3_K": 2.71, "heat_carriers": {"median_free_path_nm": 33, "median_speed_km_per_s": 2.9, "median_lifetime_ps": 9.4, "percent_of_heat_capacity_that_carries_half_the_heat": 0.94}, "frequency_below_which_heat_is_carried_cm-1": {"50%": 63, "90%": 259}, "percent_of_heat_by_frequency_cm-1": {"0 to 50": 38, "50 to 100": 35, "100 to 150": 9, "150 to 200": 4, "200 to 250": 4, "250 to 300": 3, "300 to 350": 2, "350 to 400": 2, "over 400": 4}, "percent_of_heat_by_branch": {"1": 24, "2": 27, "3": 23, "4": 2, "5": 2, "6": 3, "7 to 36": 18}, "modes_that_carry_the_most_heat": [{"branch": 3, "at": "q = (1/9, 0, 0)", "equivalent_wavevectors": 4, "frequency_cm-1": 47, "speed_km_per_s": 6.2, "lifetime_ps": 32, "percent_of_heat": 6.4}, {"branch": 2, "at": "q = (1/9, 0, 0)", "equivalent_wavevectors": 4, "frequency_cm-1": 23, "speed_km_per_s": 4.0, "lifetime_ps": 51, "percent_of_heat": 4.3}, {"branch": 3, "at": "q = (1/9, 0, 1/5)", "equivalent_wavevectors": 8, "frequency_cm-1": 56, "speed_km_per_s": 5.6, "lifetime_ps": 13, "percent_of_heat": 3.5}, {"branch": 2, "at": "q = (1/9, 1/9, 0)", "equivalent_wavevectors": 4, "frequency_cm-1": 32, "speed_km_per_s": 3.8, "lifetime_ps": 49, "percent_of_heat": 3.1}, {"branch": 1, "at": "q = (1/9, 0, 1/5)", "equivalent_wavevectors": 8, "frequency_cm-1": 28, "speed_km_per_s": 3.0, "lifetime_ps": 38, "percent_of_heat": 2.9}, {"branch": 2, "at": "q = (1/9, 0, 1/5)", "equivalent_wavevectors": 8, "frequency_cm-1": 32, "speed_km_per_s": 3.3, "lifetime_ps": 31, "percent_of_heat": 2.9}, {"branch": 3, "at": "q = (0, 0, 1/5)", "equivalent_wavevectors": 2, "frequency_cm-1": 35, "speed_km_per_s": 5.6, "lifetime_ps": 45, "percent_of_heat": 2.8}, {"branch": 1, "at": "q = (1/9, 0, 0)", "equivalent_wavevectors": 4, "frequency_cm-1": 22, "speed_km_per_s": 2.9, "lifetime_ps": 42, "percent_of_heat": 1.9}], "heat_capacity_weighted_anharmonic_linewidth_percent_of_frequency": 1.8, "cubic_forces_at_classical_thermal_displacements_percent_of_harmonic": 14, "four_phonon_percent_of_heat_carrying_phonons_scattering": 3, "tunnelling_percent_of_conductivity": 6}, "measured": ["Measured on LuVO4 (I41/amd): thermal conductivity 7.5 W/(m K) (single crystal, along a, undoped, approximate literature average).", "Measured on LuVO4 (I41/amd): thermal conductivity 8 W/(m K) (single crystal, along c, undoped, approximate literature average).", "Measured on LuVO4 (zircon type, I41/amd): thermal conductivity 9.77 W/(m K) (along c)."], "structure": {"origin_choice": 2, "cell": {"a": 4.97, "c": 10.991}, "sites": [["Lu", "4a", 0, 0.25, 0.125], ["V", "4b", 0, 0.25, 0.625], ["O", "16f", 0.1502, 0.006, 0.2938]], "relaxed_in": "r²SCAN", "starting_structure": "a calculated one from the Materials Project"}, "ground_state": {"method": "r²SCAN", "program": "dft", "energy_above_hull_meV_per_atom": 21, "magnetic_order": "none"}, "notes_on_the_results": {"notes": ["The conductivity would be 3% higher without four-phonon scattering, and unchanged in the relaxation-time approximation.", "Our own correction for the longest sound waves, which phono3py's mesh samples poorly, gives 13% of the conductivity.", "Tunnelling isn't calculated again for the mean values without four-phonon scattering, with one isotope of each element and in grains, but is held at 0.37 W/(m K).", "By the fitted force constants, the lowest optical mode at Γ is 114 cm⁻¹, moving the atoms mostly perpendicular to c, with 96% of its kinetic energy on Lu; and the lowest mode of the waves that double the cell, at the zone-boundary point q = (0, 0, 1), is 75 cm⁻¹, moving the atoms mostly perpendicular to c, with 75% of its kinetic energy on Lu, 13% on V and 12% on O.", "A separate calculation of its harmonic spectrum, by frozen waves, found no imaginary mode at its own wavevectors.", "The remaining notes are on the crystal's structure and ground state.", "The crystal's relaxation began in space group C2/c with 12 atoms in the primitive cell, and ended within 0.03 Å of the higher symmetry of space group I4_1/a.", "The crystal lies 21 meV per atom above another structure of this formula, a measured one (COD 9013518) in space group I4_1/amd."]}, "run_times": {"this_property": ["Drawing of randomly displaced supercells: 2 s on 4 vCPUs (Intel Xeon).", "r²SCAN single point, 24 runs (60 atoms): from 11 s (2×2×2 k-mesh) to 17 s (12 k-points) on 16 vCPUs (AMD EPYC), summing to 5.5 min.", "r²SCAN single point, 98 runs: from 15 s (36 atoms, 2×2×2 k-mesh) to 40 s (48 atoms, 2×2×2 k-mesh) on 4 vCPUs (AMD EPYC), summing to 40 min.", "r²SCAN DFPT permittivity and Born charges with their ground state (12 atoms, 128 k-points, further k-points of its own for the field's response): 8 s on 16 vCPUs (AMD EPYC).", "phono3py and FourPhonon, phonon Boltzmann transport with three-phonon scattering and randomly sampled four-phonon processes, after a fit of force constants to given forces (12 atoms, 810 three-phonon q-points): 3.8 min on 16 vCPUs (AMD EPYC).", "Together these used 5.2 vCPU-hours."]}}